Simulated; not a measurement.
{"formula": "Sr2AgAuO4", "space_group": "C2/m", "property": "surface energy and band edges", "of": {"face": "(0 1 0)", "terminations": ["O, with 2 Sr at 0.34 Å beneath it as cut", "AgAuO2, with O at 2.04 Å beneath it as cut"]}, "method": {"name": "r²SCAN on a slab, with HSE06 for the band edges that are marked so", "program": "dft", "known_error": "In our tests on ten faces, ionisation energies were on average 0.4 eV off in HSE06 and 0.8 in r²SCAN, and up to 1.1 and 1.7 too low (MgO), and seven faces' affinities 0.3 and 0.4 eV off on average, and up to 0.9 and 1.2; the surface energy is untested."}, "notes": ["The band edges are the crystal's own, and leave out the face's states in the gap, which either side may hold.", "The slab's two sides differ, so its energy and stress are their means, and any pair of numbers is in the order of the terminations.", "The slab is bare and stoichiometric. A learned potential (PET-OMat) chose its cut and starting positions, from which r²SCAN relaxed it, with its middle held. A reconstruction may have been missed.", "The values leave out spin–orbit coupling.", "The remaining notes are on the crystal's structure and ground state.", "r²SCAN puts Cu's and Ag's filled d levels too high, so such a compound's gap is typically 0.8 to 1.5 eV too narrow, and can close."], "caution": "Some of these results are doubtful; see the notes after them.", "values": {"mean_surface_energy_J_per_m2": 1.13, "ionisation_energy_eV": [3.64, 6.26], "electron_affinity_eV": [1.93, 4.55], "ionisation_energy_hse06_eV": [4.18, 6.57], "electron_affinity_hse06_eV": [1.59, 3.99], "filled_surface_states_above_valence_top_eV": 0.6, "empty_surface_states_below_conduction_bottom_eV": 0.74, "mean_tensile_surface_stress_averaged_over_directions_N_per_m": 0.7, "outer_atoms_move_out_from_slab_middle_A": [{"O": -0.14}, {"Ag": 0.15, "Au": -0.17, "O": -0.08}]}, "structure": {"cell": {"a": 7.261, "b": 9.529, "c": 3.612, "beta": 91.42}, "sites": [["Ag", "2a", 0, 0, 0], ["Sr", "4f", 0.25, 0.25, 0.5], ["Au", "2b", 0, 0.5, 0], ["O", "4g", 0, 0.2855, 0], ["O", "4i", 0.2509, 0, 0.73]], "relaxed_in": "r²SCAN", "starting_structure": "a calculated one, made by putting other elements into a structure from the Materials Project or the Crystallography Open Database and relaxing it with the learned potential PET-OMat", "slab": {"atoms": 40, "thickness_A": 23.8, "surface_cell": {"a": 3.61, "b": 7.26, "gamma": 88.6}}}, "ground_state": {"method": "r²SCAN", "program": "dft", "energy_above_hull_meV_per_atom": 22, "magnetic_order": "none"}, "notes_on_the_results": {"notes": ["The slab has a gap of at most 0.4 eV, because its faces have states of their own or charge passes between them. Moments or a larger reconstruction could widen the gap and lower the energy.", "The cut breaks 7.6 Sr–O (2.52 Å) and 3.8 Au–O (2.04 Å) bonds per nm², besides 3.8 Ag–O (2.72 Å) contacts, for the two new faces together.", "Another cut of this face gives 1.24 J/m²."]}, "run_times": {"this_property": ["The learned potential PET-OMat, first guess at the structure, which DFT may not use (8 atoms): 6 s on 4 vCPUs (AMD EPYC).", "The learned potential PET-OMat, screening and relaxations of candidate slabs, 3 runs (at most 128 atoms): from 33 s (1 face) to 4.6 min (12 faces) on 16 vCPUs, summing to 6.9 min.", "r²SCAN relaxation in a fixed cell, 9 runs (cell with vacuum): from 16 s (40 atoms, 9 k-points, 6 steps) to 1.7 min (56 atoms, 36 k-points, 6 steps) on 16 vCPUs, summing to 6.8 min.", "r²SCAN single point, 12 runs: from 12 s (40 atoms, 9 k-points, cell with vacuum) to 1.7 min (40 atoms, 64 k-points, cell with vacuum) on 16 vCPUs, summing to 7.1 min.", "r²SCAN single point, 6 runs: from 12 s (8 atoms, 108 k-points) to 30 s (48 atoms, 4 k-points, cell with vacuum) on 4 vCPUs (Intel Xeon), summing to 2.1 min.", "r²SCAN single point with band energies, 4 runs (cell with vacuum): from 34 s (64 atoms, 9 k-points, bands at 20 k-points) to 2.1 min (40 atoms, 32 k-points, bands at 35 k-points) on 16 vCPUs, summing to 5.5 min.", "r²SCAN single point with band energies, 2 runs (8 atoms, bands at 1 k-point): 7 s (54 k-points) and 9 s (96 k-points) on 4 vCPUs (Intel Xeon).", "HSE06 single point with band energies (8 atoms, 96 k-points, bands at 4 k-points): 28 s on 16 vCPUs (AMD EPYC).", "HSE06 single point, 4 runs (cell with vacuum): from 51 s (24 atoms, 15 k-points) to 2.2 min (40 atoms, 9 k-points) on 16 vCPUs (Intel Xeon), summing to 4.9 min.", "Together these used 8.6 vCPU-hours.", "These runs were for 4 cuts of its faces together."]}}